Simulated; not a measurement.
{"kind": "the pinning of a ferroelectric domain wall by a point defect", "material": "AlN", "phase": "wurtzite (P6₃mc), whose non-polar parent has flat hexagonal layers. That phase is assumed, and needn't be the stable one, nor switch in practice", "condition": "on its own relaxed lattice", "wall": "180° wall on (10-10), the zigzag inversion boundary IDB*", "defect": "Ca in place of Al, with a charge of −1", "site": "at (0.333, 0.667, 0) of the non-polar parent's cell", "method": "Plane-wave PAW DFT at 0 K, with no applied field and no zero-point energy, in our DFT code, whose builds are named with the runs below. The main method is r²SCAN+rVV10, on whose forces the structures were relaxed. The periodic cell has 216 sites and two walls, and is 24 Å long. Its vectors are held at the clean cell's, midway through a step. The defect repeats every 9.3 Å along the wall, one to 93 Å², and every energy is for that area. A uniform background balances its charge, with no correction. Its images make a charged sheet, whose field can attract a wall that is more polarisable than a domain. One wall was put at 4 places, 2.7 Å apart. At each, the defect began on its own site, wherever the switching had carried that, and its diffusion wasn't searched. Deep in a domain the defect lies 7.2 Å or more from either wall. Each time DFT relaxed it, the learned potential PET-MAD then relaxed 11 shaken copies, and DFT tried the lowest other forms that it found, and those from the wall's other places, if any. A wall's stated distance leaves out any slide or lean of under a fifth of a step. At its lowest place, the host's moves and any empty site count from a clean cell whose wall lies only about there, which can shift them by 0.1 Å or more. A climbing elastic band joins each place to the next. It began on the clean wall's path, and on another too where PET-MAD found a lower one from other orders of the moving rows. The wall was held flat, so that all the rows of atoms in one plane reverse together, and PET-MAD proposed the band's steps. A wall that moves row by row meets lower barriers. The values in r²SCAN, PBEsol, LDA and HSE06 are single points on the main method's structures, stretched to each one's own lattice, which tend to agree better than separate relaxations would. Our DFT code's energies are on a shifted 2×2×1 k-mesh, at a cutoff of 540 eV (510 in HSE06). Its search for lower electronic states was on for each of those points, which were closed shells, without spin.", "numerical_checks": "For 55 cases in AlN, GaN and ZnO, a cell of 1.5 or 2 times the area, with longer columns, changed 54 bindings by 0.012 eV on average (7% of their mean size, and 0.15 eV at most, though some under 0.04 eV rose by half or more), and one by 0.22 eV, or 46% (GaN's N vacancy with a charge of +3, which took another form in the wider cell). But the barrier through the defect, less the clean wall's, fell in 46 of the 47 that have one, on average by about 100% of its mean size, and in nine enough to change its sign. For three defects in PbTiO₃, at 2.25 times the area, those two changes were 27% and 87%. For six at HfO₂'s Pbca wall, at twice the area, they were 7% and 104%, and for a charged vacancy the second changed sign. At another of HfO₂'s (010) walls three bindings fell by 8 to 38%, most for a charged vacancy that had held the wall partway through a step. So barriers, and such bindings, hold only for the cell that is named. Other walls of fluorites, and the niobates, hadn't been compared so. In 16 cases VASP's bindings on the same structures differed by 4% on average. Three times as many shaken copies changed none of 15 defects in AlN, HfO₂ and PbTiO₃ by over 1 meV, but shakes can miss a lower form altogether. Only fluorites can have had such starts, and the method says if they did. ", "series": ["The 180° wall on (10-10), the zigzag inversion boundary IDB*, in AlN, on its own relaxed lattice, with a defect at (0.333, 0.667, 0) of the non-polar parent's cell, in a supercell of 216 sites, changing the defect", "The 180° wall on (10-10), the zigzag inversion boundary IDB*, in AlN, with Ca in place of Al, with a charge of −1, at (0.333, 0.667, 0) of the non-polar parent's cell, changing the cell's width"], "lab_check": "No measured barrier or binding energy was found, nor any directly measured wall energy, so those are unchecked. The main method met five of six marks on walls' structure and gap, which were set beforehand. At GaN's (10-10) wall one domain's Ga layers lie 7.5 pm along c from the other's N layers, against a measured 8 ± 1 (7% less), and the wall expands by 4.7 pm, against 0 ± 4, which is the miss (1.7% of the planes' spacing; Labat et al., doi:10.1021/acsnano.5b03857). That plane is lower than (11-20), as is seen. The gap there is unchanged within 0.4%, where luminescence suggests a fall of 0.55% (arXiv:1607.04036). That met its mark only barely, so small changes of a gap shouldn't be trusted. In GaN with 31% Sc, the steps between facing columns are 2% larger for the metals, and 15% smaller for N, than those imaged in a film that its authors modelled at that share (arXiv:2312.08645).", "frame": "The wall lies in the xy plane, with the domain A above it and B below, and a step moves it upwards, so that B grows. From the non-polar parent, A's cations are shifted against its anions towards +x, and B's towards −x, and at a 90° wall both towards +z as well. A row is a line of atoms along x.", "meanings": "The binding energy is how far the lowest of the wall's places lies below the defect deep in the domain that it prefers. It's about zero or negative for a defect that repels the wall. The highest climb is the largest rise from any place to a later one as the wall passes, where steps beyond those calculated are taken to have the clean barrier.", "binding_energy_eV": {"r²SCAN+rVV10": 0.136, "r²SCAN": 0.127, "PBEsol": 0.147, "LDA": 0.154, "HSE06": 0.138}, "energy_deep_in_B_less_that_deep_in_A_eV": {"r²SCAN+rVV10": 0.0, "r²SCAN": 0.0, "PBEsol": 0.0, "LDA": 0.0, "HSE06": 0.0}, "clean_wall's_barrier_eV": {"r²SCAN+rVV10": 3.109, "r²SCAN": 3.11, "PBEsol": 2.868, "LDA": 2.976, "HSE06": 3.071}, "barrier_of_the_step_through_the_defect_upwards_and_downwards_eV": {"r²SCAN+rVV10": [3.515, 3.196], "r²SCAN": [3.528, 3.221], "PBEsol": [3.228, 2.925], "LDA": [3.317, 3.0], "HSE06": [3.493, 3.182]}, "highest_climb_to_pass_the_defect_upwards_and_downwards_eV": {"r²SCAN+rVV10": [3.515, 3.418], "r²SCAN": [3.528, 3.414], "PBEsol": [3.228, 3.159], "LDA": [3.317, 3.271], "HSE06": [3.493, 3.379]}, "agreement": "The methods agree on the sign of the defect's binding energy to the wall, and span 18% of the largest value. The methods agree on the sign of the barrier of the step through the defect, as the mean of its two directions, less the clean wall's, and span 32% of the largest value. The methods agree on the sign of the highest climb to pass the defect, in the harder direction, less the clean wall's barrier, and span 19% of the largest value.", "as_the_wall_passes": {"states": ["defect deep in A", "wall 3.6 Å below the defect", "top of band 1", "wall 0.9 Å below the defect", "top of band 2", "wall 1.8 Å above the defect", "top of band 3", "wall 4.5 Å above the defect", "defect deep in B"], "energies_eV": {"r²SCAN+rVV10": [0.0, -0.069, 3.281, -0.136, 3.379, 0.182, 3.136, 0.02, 0.0], "r²SCAN": [0.0, -0.07, 3.287, -0.127, 3.401, 0.18, 3.137, 0.02, 0.0], "PBEsol": [0.0, -0.055, 3.012, -0.147, 3.081, 0.156, 2.897, 0.017, 0.0], "LDA": [0.0, -0.057, 3.117, -0.154, 3.162, 0.162, 3.005, 0.018, 0.0], "HSE06": [0.0, -0.063, 3.241, -0.138, 3.354, 0.173, 3.1, 0.019, 0.0]}}, "in_r²SCAN+rVV10": {"clean_wall_energy_mJ_per_m2": 257, "single_domain": {"lattice_Å": {"a": 3.104, "c": 4.973}, "change_of_polarisation_as_the_wall_passes_by_Berry_phases_µC_per_cm2": 269.7}, "deep_in_A": {"Ca in place of Al": {"distances_to_the_nearest_counter_ions_Å": [2.18, 2.18, 2.19, 2.24, 2.98], "Bader_charge": 1.41}, "furthest_move_of_a_host_atom": "N, by 0.35 Å"}, "deep_in_B": {"Ca in place of Al": {"distances_to_the_nearest_counter_ions_Å": [2.18, 2.18, 2.19, 2.24, 2.98], "Bader_charge": 1.41}, "furthest_move_of_a_host_atom": "N, by 0.35 Å"}, "at_the_lowest_of_the_wall's_places": {"Ca in place of Al": {"distances_to_the_nearest_counter_ions_Å": [2.16, 2.16, 2.18, 2.34, 2.76], "Bader_charge": 1.41}, "furthest_move_of_a_host_atom": "N, by 0.36 Å"}}, "from_the_last_filled_level_to_the_first_empty_one_on_the_k-mesh_deep_in_A_deep_in_B_and_at_the_lowest_place_eV": {"about": "The charged sheet bends the bands across this cell, which can narrow these by 1 eV or more, and in a squat cell its images can widen them. So they're neither the crystal's gap nor a lone defect's level.", "r²SCAN+rVV10": [4.59, 4.58, 4.57], "HSE06": [5.4, 5.4, 5.39], "with_the_walls_and_no_defect": {"r²SCAN+rVV10": 5.5, "HSE06": 6.26}}, "structure_in_r²SCAN+rVV10": {"about": "The atoms within 3.9 Å of the defect at the lowest of the wall's places, in Å from it.", "atoms": ["Ca 0.000 0.000 0.000", "N -0.463 -1.806 1.098", "N -0.463 1.806 1.098", "N 0.240 0.000 -2.171", "N 2.341 0.000 -0.040", "N -2.762 0.000 0.069", "Al 2.083 0.000 -1.883", "Al -2.283 -1.613 0.974", "Al -2.283 1.613 0.974", "Al 0.232 -3.127 0.075", "Al 0.232 3.127 0.075", "Al 0.229 -1.593 2.761", "Al 0.229 1.594 2.760", "Al -0.421 1.567 -2.778", "Al -0.422 -1.568 -2.778", "Al 2.745 -1.536 0.891", "Al 2.745 1.536 0.891", "Al -2.891 0.000 -1.827", "N 0.142 3.094 -1.833", "N 0.142 -3.094 -1.833", "N -0.353 0.000 3.630", "N 2.161 -3.103 0.042", "N 2.161 3.103 0.042", "N 2.136 -1.553 2.712", "N 2.136 1.553 2.712", "N -2.321 1.560 -2.711", "N -2.321 -1.561 -2.711"]}, "run_times": ["r²SCAN+rVV10 relaxation of the unit cell in our DFT code, with starts or steps proposed by the learned potential PET-MAD, and its Berry phases (4 atoms): 26 s on 8 vCPUs (AMD EPYC).", "r²SCAN+rVV10 relaxations and elastic bands of a clean wall in our DFT code, with starts or steps proposed by the learned potential PET-MAD (36 atoms): 259 s on 8 vCPUs (AMD EPYC).", "r²SCAN+rVV10 single points in our DFT code, with a search for lower electronic states, 2 runs (36 to 216 atoms): 39 to 346 s each on 8 vCPUs (AMD EPYC).", "r²SCAN+rVV10 relaxations and elastic bands of the clean wall in the defect's cell, in our DFT code, with starts or steps proposed by the learned potential PET-MAD (216 atoms): 1,138 s on 16 vCPUs (AMD EPYC).", "r²SCAN+rVV10 relaxations of the defect with the wall at one place, in our DFT code, with starts or steps proposed by the learned potential PET-MAD, 6 runs (216 atoms): 95 to 115 s each on 16 vCPUs (AMD EPYC).", "r²SCAN+rVV10 relaxations in our DFT code, where the defect's forms at the wall's places differed, from each other's: 7 s on 16 vCPUs (Intel Xeon).", "r²SCAN+rVV10 elastic bands of one step of the wall, in our DFT code, with starts or steps proposed by the learned potential PET-MAD, 3 runs (216 atoms): 849 to 1,058 s each on 16 vCPUs (AMD EPYC).", "r²SCAN relaxation of the unit cell in our DFT code, with starts or steps proposed by the learned potential PET-MAD, and its Berry phases (4 atoms): 22 s on 8 vCPUs (AMD EPYC).", "r²SCAN single points in our DFT code, with a search for lower electronic states (216 atoms): 166 s on 8 vCPUs (AMD EPYC).", "PBEsol relaxation of the unit cell in our DFT code, with starts or steps proposed by the learned potential PET-MAD, and its Berry phases (4 atoms): 20 s on 8 vCPUs (AMD EPYC).", "PBEsol single points in our DFT code, with a search for lower electronic states (216 atoms): 149 s on 8 vCPUs (AMD EPYC).", "LDA relaxation of the unit cell in our DFT code, with starts or steps proposed by the learned potential PET-MAD, and its Berry phases (4 atoms): 17 s on 8 vCPUs (AMD EPYC).", "LDA single points in our DFT code, with a search for lower electronic states (216 atoms): 111 s on 8 vCPUs (AMD EPYC).", "HSE06 relaxation of the unit cell in our DFT code, with starts or steps proposed by the learned potential PET-MAD (4 atoms): 19 s on 8 vCPUs (AMD EPYC).", "HSE06 single points in our DFT code, with a search for lower electronic states, 2 runs (216 atoms): 57 to 103 s each on one H200.", "r²SCAN+rVV10 single points in our DFT code, with a search for lower electronic states (216 atoms): 333 s on 16 vCPUs (AMD EPYC).", "r²SCAN single points in our DFT code, with a search for lower electronic states (216 atoms): 248 s on 16 vCPUs (AMD EPYC).", "PBEsol single points in our DFT code, with a search for lower electronic states (216 atoms): 192 s on 16 vCPUs (AMD EPYC).", "LDA single points in our DFT code, with a search for lower electronic states (216 atoms): 160 s on 16 vCPUs (AMD EPYC)."]}